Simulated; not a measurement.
{"formula": "Rb3PbMn2Br9", "space_group": "P-3m1", "property": "effective masses", "method": {"name": "r²SCAN+U+rVV10 without spin–orbit coupling or phonons, as the bare bands' conductivity masses, averaged over each edge's carriers at 300 K", "program": "The DFT code and BoltzTraP2 26.3.1", "known_error": "We have no test on magnets, whose masses depend strongly on the functional and the U."}, "notes": ["A carrier's mass is the harmonic mean over directions.", "The distance to the next band is the least at one k-point, among the states within 0.1 eV of the edge.", "Spin–orbit coupling on its heavy atoms can change the masses markedly.", "The moments are held in their order, which a real crystal may have lost at 300 K. Another order, even of nearly the same energy, can halve or double a heavy mass.", "These masses can depend strongly on the U, and with the same U two codes differed by a quarter in one of our tests. Real carriers in such a crystal may hop as small polarons, which are left out.", "The remaining notes are on the crystal's structure and ground state.", "In our tests on five chlorides and bromides, the gap in r²SCAN with a U was up to 1.5 eV too narrow.", "With spin–orbit coupling a gap in r²SCAN+U+rVV10 is usually too narrow, so it needn't be nearer the real one than the gap without.", "r²SCAN+U+rVV10 can choose the wrong magnetic order, or give one to a crystal that really has none."], "caution": "The crystal's structure or ground state is in some doubt; see the notes after the results.", "values": {"electron_mass_mₑ": 0.39, "electron_masses_by_direction_mₑ": {"in the ab plane": 0.35, "along c": 0.5}, "electron_density_of_states_mass_mₑ": 0.38, "effective_density_of_conduction_states_at_300_K_per_cm3": 5.9e+18, "conduction_bottom_at": "A", "distance_to_the_next_conduction_band_of_its_spin_eV": 0.62, "hole_mass_mₑ": 1.5, "hole_masses_by_direction_mₑ": {"in the ab plane": 1.1, "along c": 6.7}, "hole_density_of_states_mass_mₑ": 2.4, "effective_density_of_valence_states_at_300_K_per_cm3": 9.2e+19, "valence_top_at": "K", "distance_to_the_next_valence_band_of_its_spin_eV": 0.48}, "structure": {"cell": {"a": 7.74, "c": 9.637}, "sites": [["Rb", "1a", 0, 0, 0], ["Rb", "2d", "1/3", "2/3", 0.318], ["Pb", "1b", 0, 0, 0.5], ["Mn", "2d", "1/3", "2/3", 0.8453], ["Br", "3e", 0.5, 0, 0], ["Br", "6i", 0.1738, 0.8262, 0.6839]], "relaxed_in": "r²SCAN+U+rVV10 (U = 1.7 eV on Mn)", "starting_structure": "a calculated one from the Alexandria database"}, "ground_state": {"method": "r²SCAN+U+rVV10", "program": "dft", "energy_above_hull_meV_per_atom": 45, "magnetic_order": "antiferromagnetic"}, "notes_on_the_results": {"notes": ["The remaining notes are on the crystal's structure and ground state.", "In rougher runs, whose k-points may differ, another magnetic order lies only 1.6 meV per Mn above the one that is given, and has a gap in r²SCAN+U+rVV10 that is about 0.4 eV narrower."]}, "run_times": {"this_property": ["r²SCAN+U+rVV10 single point with band energies, 5 runs (15 atoms, 100 k-points, spin-polarised): from 22 s (bands at 20 k-points) to 2.4 min (bands at 320 k-points) on 16 vCPUs (Intel Xeon), summing to 7.0 min.", "BoltzTraP2, band interpolation and Boltzmann transport (15 atoms, 4 bands, 213 irreducible k-points): 2 s on 4 vCPUs (AMD EPYC).", "Together these used 1.9 vCPU-hours."]}}